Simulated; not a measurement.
{"formula": "CsRbBe2Br6", "space_group": "C2/c", "property": "relaxed structure and formation energy", "method": {"name": "r²SCAN+rVV10", "program": "dft"}, "notes": ["A learned potential took the relaxation's first steps, and DFT finished it. No distortion of lower symmetry was looked for, except any that an order of spins or orbitals brings, so the crystal may be unstable against one.", "The hull is built from a list of measured and predicted phases of these elements, in the same method. Most of those were relaxed by a learned potential and then loosely by DFT, which in a few left the potential's cell as it was.", "A label such as Br1 counts that element's sites, in the structure's order.", "The formation energy is relative to bcc Cs, bcc Rb, hcp Be and solid Br₂.", "Our list of phases has no other structure of this formula, so none was compared.", "The gap of a halide in r²SCAN+rVV10 is typically 25 to 35% too narrow, by our tests."], "values": {"formation_energy_eV_per_atom": -1.486, "energy_above_hull_meV_per_atom": 71, "cohesive_energy_eV_per_atom": 3.31, "band_gap_eV": 4.99, "gap_is_direct": false, "least_direct_gap_eV": 5.03, "density_g_per_cm3": 3.22, "volume_Å3_per_atom": 36.93, "magnetic_order": "none", "dimensions_of_bonding": 3, "is_polar": false, "nearest_neighbours_Å": {"Be–Br": 2.07, "Rb–Br": 3.37, "Cs–Br": 3.67}, "neighbours": {"Cs": "10 Br at 3.67 to 4.19 Å", "Rb": "8 Br at 3.37 to 3.78 Å", "Be": "3 Br (1 at 2.07 and 2 at 2.08 Å) [BeBr₃ trigonal plane]", "Br1": "1 Be at 2.08 Å, 2 Rb at 3.41 and 3.52 Å and 1 Cs at 3.76 Å", "Br2": "1 Be at 2.07 Å, 1 Rb at 3.37 Å and 2 Cs at 3.67 and 4.19 Å", "Br3": "1 Be at 2.08 Å, 1 Rb at 3.78 Å and 2 Cs at 3.78 and 3.82 Å"}, "lowest_mixture_of_other_formulas": [{"formula": "CsBeBr3", "space_group": "C2/m", "share_of_atoms": 0.5, "formation_energy_eV_per_atom": -1.577, "structure_is_by_analogy": true}, {"formula": "RbBeBr3", "space_group": "C2/m", "share_of_atoms": 0.5, "formation_energy_eV_per_atom": -1.536, "structure_is_from": "OQMD"}], "energy_above_that_mixture_meV_per_atom": 71}, "structure": {"cell": {"a": 12.604, "b": 12.805, "c": 9.969, "beta": 113.35}, "sites": [["Cs", "4e", 0, 0.1434, 0.25], ["Rb", "4e", 0, 0.6061, 0.25], ["Be", "8f", 0.2462, 0.1081, 0.6838], ["Br", "8f", 0.0993, 0.3914, 0.133], ["Br", "8f", 0.1597, 0.2487, 0.6175], ["Br", "8f", 0.1859, 0.0279, 0.0642]], "relaxed_in": "r²SCAN+rVV10", "before_relaxation": {"source": "a calculated one from the Alexandria database", "space_group": "C2/c", "cell": {"a": 12.691, "b": 14.073, "c": 10.233, "beta": 113.18}, "sites": [["Cs", "4e", 0, 0.1477, 0.25], ["Rb", "4e", 0, 0.5944, 0.25], ["Be", "8f", 0.2467, 0.1112, 0.6994], ["Br", "8f", 0.0948, 0.3859, 0.1284], ["Br", "8f", 0.1556, 0.2372, 0.6322], ["Br", "8f", 0.1881, 0.0146, 0.0868]]}}, "notes_on_the_results": {"notes": ["No moments survive from a start with parallel spins.", "The band gap is indirect, from a point near k = (0.7, 0, −0.66) to Γ. The least direct gap lies at Γ. Here k is in the reciprocal axes of the conventional cell."], "on_the_method": {"known_error": "On compounds with a large volume per atom in our tests, it missed measured formation enthalpies by 0.06 eV per atom and volumes by 1.7% on average. Its competing phases and elements may have used any of our builds. Put on one zero, their energies agreed within 0.13 meV per atom in nine of ten, but about one magnetic run in fifty ended in another state."}}, "run_times": {"relaxation_and_ground_state": ["The learned potential PET-MAD, first guess at the structure, which DFT may not use (20 atoms): 16 s on 4 vCPUs (AMD EPYC).", "r²SCAN+rVV10 single point (20 atoms, 12 k-points, spin-polarised): 9 s on 16 vCPUs (Intel Xeon).", "r²SCAN+rVV10 relaxation, 3 runs (20 atoms): from 11 s (12 k-points, 2 steps) to 19 s (60 k-points, 2 steps) on 16 vCPUs (Intel Xeon), summing to 46 s.", "r²SCAN+rVV10 single point with band energies, 2 runs (20 atoms, 12 k-points): 22 s (bands at 31 k-points) and 23 s (bands at 60 k-points) on 16 vCPUs (Intel Xeon).", "Together these used 28 vCPU-minutes."]}}